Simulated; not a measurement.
{"property": "binding of a point defect to a dislocation", "host": "InP", "host_structure": "zinc-blende", "dislocation": "perfect screw dislocation", "burgers_vector": "1/2⟨110⟩, 4.18 Å long", "line": "⟨110⟩", "form": "glide set, reconstructed with a double period, which in r²SCAN lies 0.01 eV/Å above the lowest form found", "defect": "Sn in place of In", "series": ["Substitutes for In, and its vacancy, at the perfect screw dislocation (glide set) in InP, by defect", "Sn in place of In at the dislocations of InP, by dislocation"], "definition": "The defect's energy in the perfect crystal less that at its best place found at the core, each over the same cell without it, so that a positive value means attraction. The defect is defined by the atoms added and removed, and may take any shape. The main value has the Fermi level at the middle of each method's own gap, and on each side the charge that HSE06 makes stable there, among those found. The cores' own bands keep their filling.", "cell": "A periodic cell of 576 atoms, 16.7 Å long along the line, has two straight dislocations of opposite sign. Each lies 20 Å from the nearest other, and the cell was strained to cancel its mean stress, except along the line. They were begun undissociated, and the cell is too small for widely split partials. One dislocation takes the defect.", "method": "Plane-wave PAW DFT in our DFT code, at 0 K, with no vibrations or spin–orbit coupling. Every run has a cutoff of 330 eV (the middle of its fade, and below the program's default for many elements) and Gaussian smearing of 0.01 eV. r²SCAN relaxed the structures, at its own lattice. The values in HSE06 and a dielectric-dependent r²SCAN hybrid (10.3% exact exchange, which is 1/ε∞ in r²SCAN) are single points on those. Each supercell's energy follows our DFT code's search for lower electronic states, magnetic ones included. The reference is a perfect supercell of 576 atoms with the same length along the line. Forces are under 0.02 eV/Å, at the k-point (¼, ¼, ¼). Charged cells have Kumagai and Oba's correction, with r²SCAN's static permittivity (a mean of 12.7), and the two cells are aligned by the potential at the atoms farthest from the cores. A charge counts only where our own test finds its carriers bound to the defect, and not spread through the cell or along a core. A carrier that only a hybrid's own relaxation would trap is missed.", "search": "At the core the learned potential PET-MAD made 64 relaxations, from unlike sites and from random leaps. At each charge of the main search another learned potential relaxed 44 starts. DFT relaxed 23 structures: the lowest of those and some sites picked for their strain or bonding, and at other charges its own lowest and some with a bond opened. The perfect crystal was searched likewise, with 3 in DFT.", "known_errors": "This kind of calculation missed its small check against measurements. In Si, r²SCAN binds neutral O 44% and neutral B 90% more strongly than measured, and neutral Au 53% more weakly, though measurements average over sites. A weaker check of sites, mostly against images of nitride alloys, passed with 9 of 10: in eight cases in GaN, AlN and diamond (four from one experiment) r²SCAN puts the solute on the observed side of the core, as its size alone would, and in GaN it picks the dislocation that gathers more Al, but not the one that gathers more Mg. Binding energies in other hosts, and the charge levels, are unchecked. In 15 repeats, a cell with 1.8 times the atoms changed r²SCAN's binding by 0.025 eV (3%) on average, and by up to 0.08 eV (20%) for a charged dopant in GaAs. In 5, a longer line changed it by 0.016 eV (1%) on average. In 29 random cases, two searches from different seeds, one twice as wide and neither with exchanges of atoms, gave main values within 0.05 eV in 25. For a vacancy and an interstitial in SiC they differed by 0.6 and 0.7 eV (19 and 66%). In 6 cases the energy at some charge differed by over 0.1 eV, so the other charges and the levels are less sure. On 67 bindings in 14 semiconductors, r²SCAN in VASP differed by 0.024 eV (2%) on average, and at most by 0.18 eV (43%), for Cu in InP. That leaves out five in which VASP ended in another spin state, and those in which it gave no value. In 58 tests of r²SCAN, PBEsol and RPBE on small cells, these settings gave forces within 0.5% of those at 600 eV with the default cores.", "charge": {"at_the_core": 1, "in_the_perfect_crystal": 1}, "binding_energy_eV": {"r²SCAN": 0.37, "HSE06": 0.37, "dielectric-dependent r²SCAN hybrid": 0.38}, "agreement": "All find attraction. They span 0.01 eV, or 3% of their mean size.", "by_charge": {"+1": {"r²SCAN at the core": "3 P at 2.54–2.59 Å, 0.0 μB", "r²SCAN in the perfect crystal": "4 P at 2.54 Å, 0.0 μB", "binding_eV": {"r²SCAN": 0.37, "HSE06": 0.37}}, "0": {"r²SCAN at the core": "3 P + 1 In at 2.53–3.03 Å, 1.0 μB", "r²SCAN in the perfect crystal": "leaves electrons in a band"}, "−1": {"r²SCAN at the core": "3 P + 1 In at 2.46–2.92 Å, 0.0 μB", "r²SCAN in the perfect crystal": "leaves electrons in a band"}, "−3": {"r²SCAN at the core": "leaves electrons in a band", "r²SCAN in the perfect crystal": "not calculated"}}, "charge_levels": {"about": "Transitions between the charges that count, in eV above the perfect crystal's valence edge, so with no shallow, hydrogen-like ones. HSE06 has only the charges that r²SCAN makes stable, or nearly so, in or near its gap, at the core or in the crystal. The core's are given only within the window in which the clean core stays neutral, as judged by the clean array's bands and by opening a bond to trap two carriers.", "r²SCAN": {"crystal's_gap": 1.03, "in_the_perfect_crystal": "none found", "window": [0.25, 0.93], "at_the_core": "none found", "binding_eV_with_the_Fermi_level_at_the_window's_ends": [0.37, 0.37]}, "HSE06": {"crystal's_gap": 1.36, "in_the_perfect_crystal": "none found", "window": [0.55, 1.25], "at_the_core": {"+1/−1": 1.22}, "binding_eV_with_the_Fermi_level_at_the_window's_ends": [0.37, 0.43]}}, "by_place": {"about": "r²SCAN's binding at each unlike place that it relaxed, with the charge +1 there and in the perfect crystal.", "columns": ["x from the core's middle (Å)", "y", "the clean site's volume (% over the crystal's)", "nearest atoms", "binding (eV)"], "rows": [[-1.3, 0.9, 10.8, "3 P at 2.54–2.59 Å", 0.37], [-1.3, 0.9, 11.0, "3 P at 2.55–2.59 Å", 0.37], [-4.9, 0.8, -2.7, "4 P at 2.52–2.57 Å", 0.13], [-2.4, 4.2, 0.0, "4 P at 2.53–2.56 Å", 0.07], [10.0, -9.5, 0.1, "4 P at 2.54 Å", 0.0, "between the dislocations"]]}, "structures_in_r²SCAN": {"about": "Of the main states. Atoms are given in Å from the guest, with z along the line, and at the core y normal to {111}. The crystal's nearest neighbours are 2.56 Å apart. A Löwdin charge depends on its basis, and suits only a comparison of the two places.", "clean_core": {"period_ang": 8.35, "in_8.35_ang_of_line": {"rings_of_3_4_5_or_7_atoms": {"5": 4, "7": 8}, "atoms_without_their_four_usual_neighbours": {"In bonded to 1 In and 3 P": 2, "P bonded to 3 In and 1 P": 2}}, "shortest_and_longest_bonds_ang": {"In–P": [2.52, 2.69], "P–P": [2.26, 2.26], "In–In": [2.95, 2.95]}, "least_and_greatest_bond_angle_deg": [90, 128]}, "at_the_core": {"ang_from_the_core's_middle": 1.6, "clean_site's_Voronoi_volume_percent_over_the_crystal's": 10.8, "clean_site's_neighbours": {"In": 1, "P": 3}, "electron's_potential_energy_at_the_clean_site_over_the_far_atoms'_eV": 0.17, "nearest_atoms": "3 P at 2.54–2.59 Å", "ang_off_its_site": 0.07, "host_atoms_that_moved_over_0.3_bonds": 0, "Lowdin_charge_e": 0.34, "moment_added_to_the_cell_muB": 0.0, "charge_correction_eV": 0.06, "atoms": ["Sn 0.00 0.00 0.00", "P -2.33 -0.96 -0.33", "P 1.64 -1.17 -1.61", "P 0.03 2.40 -0.97", "In -0.10 0.10 3.19", "In -1.21 3.40 1.09", "In 3.88 -0.21 -0.43", "In -3.60 -0.09 1.72", "P 0.06 2.60 3.15", "In -2.13 -3.50 0.29", "In 1.52 -3.71 -1.13", "In -3.48 -0.05 -2.50", "In 2.45 3.21 -1.57", "P 1.62 -1.17 -3.88", "P 3.72 2.27 0.39", "P -3.58 2.46 1.39", "P -2.33 -0.96 3.81"]}, "in_the_perfect_crystal": {"nearest_atoms": "4 P at 2.54 Å", "ang_off_its_site": 0.0, "host_atoms_that_moved_over_0.3_bonds": 0, "Lowdin_charge_e": 0.59, "moment_added_to_the_cell_muB": 0.0, "charge_correction_eV": 0.06, "atoms": ["Sn 0.00 0.00 0.00", "P -2.39 -0.85 0.00", "P 0.00 2.54 0.00", "P 1.20 -0.85 2.07", "P 1.20 -0.85 -2.07", "In -3.62 0.02 -2.12", "In 1.20 -3.44 -2.08", "In 3.64 0.02 -2.08", "In 3.64 0.02 2.08", "In 1.20 -3.44 2.08", "In -3.62 0.02 2.12", "In -1.22 3.41 2.12", "In -1.22 3.41 -2.12", "In -2.40 -3.44 0.00", "In 2.45 3.41 0.00", "In -0.02 0.02 4.20", "In -0.02 0.02 -4.20"]}}, "run_times": ["r²SCAN relaxation of the host alone in the dipole's cell, with a search for lower electronic states, in our DFT code (576 atoms): 54 s on one H200.", "a search of a defect's sites and shapes, with the learned potential PET-MAD, 2 runs (576 atoms): 203 to 217 s each on 16 vCPUs (AMD EPYC).", "r²SCAN relaxation of the defect in the dipole's cell, with a search for lower electronic states, in our DFT code, 23 runs (576 atoms): 47 to 154 s each on one H100.", "relaxations with a learned potential, and not DFT, 7 runs (576 atoms): 5 to 12 s each on one shared H100.", "HSE06 single point of the defect in the dipole's cell, with a search for lower electronic states, in our DFT code, 4 runs (576 atoms): 122 to 136 s each on one H100.", "HSE06 single point of the host alone in the dipole's cell, with a search for lower electronic states, in our DFT code (576 atoms): 109 s on one H200.", "r²SCAN relaxation of carriers that the clean core traps, in the dipole's cell, with a search for lower electronic states, in our DFT code, 3 runs (576 atoms): 59 to 450 s each on one H200.", "r²SCAN relaxation of carriers that the clean core traps, in the dipole's cell, with a search for lower electronic states, in our DFT code (576 atoms): 65 s on one H100.", "HSE06 single point of carriers that the clean core traps, in the dipole's cell, with a search for lower electronic states, in our DFT code, 2 runs (576 atoms): 107 to 114 s each on one H200.", "dielectric-dependent r²SCAN hybrid single point of the defect in the dipole's cell, with a search for lower electronic states, in our DFT code (576 atoms): 165 s on one H100.", "dielectric-dependent r²SCAN hybrid single point of the host alone in the dipole's cell, with a search for lower electronic states, in our DFT code (576 atoms): 151 s on one H100.", "r²SCAN relaxation of the host alone in the perfect supercell, with a search for lower electronic states, in our DFT code (576 atoms): 46 s on one H100.", "r²SCAN relaxation of the defect in the perfect supercell, with a search for lower electronic states, in our DFT code, 3 runs (576 atoms): 51 to 76 s each on one H100.", "HSE06 single point of the defect in the perfect supercell, with a search for lower electronic states, in our DFT code (576 atoms): 124 s on one H100.", "HSE06 single point of the host alone in the perfect supercell, with a search for lower electronic states, in our DFT code (576 atoms): 111 s on one H200.", "dielectric-dependent r²SCAN hybrid single point of the defect in the perfect supercell, with a search for lower electronic states, in our DFT code (576 atoms): 165 s on one H100.", "dielectric-dependent r²SCAN hybrid single point of the host alone in the perfect supercell, with a search for lower electronic states, in our DFT code (576 atoms): 148 s on one H200."]}